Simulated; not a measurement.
{"what": "Decomposition of Cu(iPr-amd) in the gas", "formula": "CuC8H17N2", "abbreviations": {"iPr-amd": "N,N'-diisopropylacetamidinate, C8H17N2"}, "about": "The first step by which one uncharged molecule falls into two, in the gas, which competes with atomic layer deposition. Routes of several steps, chains of radicals, reactions between molecules and those on surfaces weren't searched, and any of them can be far faster. The molecule is a precursor, a co-reactant or a possible by-product of a cycle that deposits a conductor, and may never have been made. Formulas show which atoms are joined, and no multiple bonds.", "method": {"program": "The DFT code, in Gaussian basis sets, with all electrons and scalar relativity (X2C), but for the values that are marked as in plane waves.", "search": "The learned potential OrbMol-v2 searched each species' shapes, conformers and spins. It also ranked the breaking of every bond outside a ring, and the usual eliminations, in which an atom or group moves through a ring of up to six to another that then leaves. It sought the saddles of up to six with low products. DFT followed the loss of each ligand from a metal, and what the potential found likeliest of the rest. Retro-ene steps, those that break two bonds of a ring, and most within one alkyl group weren't searched.", "structures": "The lowest few forms of each low spin, and the saddles, were relaxed in PBE0-D3(BJ), which also gave the harmonic vibrations. That used x2c-TZVPPall on C and H, and the energies' basis on other atoms.", "energies": "Single points on those structures, each with a search for lower electronic states, in x2c-TZVPPall (quadruple zeta from K on) with added diffuse functions, and with no counterpoise correction. Open shells are unrestricted, and so is a singlet where that lowers it. Each species has the spin that is lowest in ωB97M-V, which is the main method, and a saddle has the molecule's. ωB97M(2) is a double hybrid, which can fail badly for a partly filled d shell.", "CCSD(T)": "On restricted Hartree–Fock orbitals, in x2c-TZVPPall, plus MP2's change on going to x2c-QZVPPall with added diffuse functions. Hf to Hg instead have cc-pwCVTZ-PP and cc-pwCVQZ-PP, with core potentials. The valence is correlated, with any shells just under it. It isn't extrapolated to a complete basis.", "plane_waves": "Four functionals that are used on metals' surfaces are shown for comparison, and enter no rate. They are PAW single points on the same structures and spins, with 10 Å or more between periodic images, and cutoffs centred on 510 or 570 eV. RPBE has no dispersion, and optB88-vdW is close kin to rev-vdW-DF2, so their agreement shows little.", "thermal_terms": "An ideal gas of rigid rotors with unscaled harmonic vibrations, in one conformer. The entropy of modes under about 100 cm⁻¹ is damped by Grimme's formula. All the methods share these terms, and the spin–orbit shift.", "charges_and_bond_orders": "Intrinsic charges come from the DFT code's own form of intrinsic atomic orbitals, and bond orders are Wiberg–Mayer indices in similar orbitals.", "rates": "A channel with a saddle has transition-state theory's rate, with no tunnelling. One without is a rough ceiling, as no path was calculated: the equilibrium constant, times the rate at which its products would rejoin at every collision of hard spheres 5 Å across. That ceiling and kT/h cap every channel. A barrier to rejoining, a change of spin or the need to line up can make the real rate lower by powers of ten. Each is then slowed to 100 Pa of N2 by Lindemann and Hinshelwood's formula, with strong collisions and harmonic states. They're forward rates alone, and an error of 10 kJ/mol changes one 8-fold at 300 °C. The shared entropies' error can be tenfold too, and isn't in the spread."}, "check_against_measurements": "A check on 9 measured activation energies (of β-hydride elimination from alkyls of B, Al and Ga, and of the decay of SiH4, Si2H6 and GeH4) missed its marks, as only 5 gave a saddle in PBE0. With ωB97M-V added for such saddles, 9 of the same cases give one, and ωB97M-V is off by a mean of 10 kJ/mol (6.3%), and most on Si2H6, whose saddle lies under its products. Its changes between like molecules are 83% off, and too few are clear for a verdict. On 30 measured transition metals' bond enthalpies (nearly all to F, Cl or methyl, and none of them to Zr or Hf), ωB97M-V is off by a mean of 18 kJ/mol (4.8%), and passes the marks that were set beforehand. On 19 measured enthalpies of splitting dimers (halides of Li, Na, K, Al, Ga, In, Sn and Fe, and Al2Me6), ωB97M-V is off by a mean of 5 kJ/mol (3.1%), and passes the marks that were set beforehand. Its cases on iron's chlorides hadn't all given a value. Those had too few cases like this molecule's fastest channel to check it. Against 5 measured rates of silanes' and aluminium alkyls' eliminations at high pressure, the rates were off by a mean factor of 18.1 in ωB97M-V, 19.8 in PBE0-D3(BJ) and 86.0 in r²SCAN-D4. As free-energy barriers, in ωB97M-V, 8 differences between them of over 0.2 eV (0.68 on average) were 29% off, and 100% had the right sign. So ωB97M-V missed our pass mark (tenfold, with differences under 50% off and 85% right in sign). No transition metal's rate was checked, nor the slowing at low pressure.", "searched": {"starts_of_the_molecule": 42, "channels_ranked_by_the_learned_potential": 11, "saddles_sought": 4, "saddles_that_it_found": 4}, "doubts": ["Some of these results are doubtful; see the notes after them."], "channels": [{"reaction": "Cu(iPr-amd) → CuH + CH3CH(CH3)NC(CH3)NC(CH3)CH3", "how": "H moves from C to Cu through a ring of 4 atoms, and the bond between that Cu and N breaks", "products_less_the_molecule": {"enthalpy_at_298_K_kJ_per_mol": {"ωB97M-V": 128.1, "PBE0-D3(BJ)": 134.1, "r²SCAN-D4": 128.4, "ωB97M(2)": 143.2, "CCSD(T)": 149.2}, "agreement": "They agree on its sign, and span 21 kJ/mol, or 16% of ωB97M-V's.", "the_same_in_plane_waves": {"rev-vdW-DF2": 106.3, "r²SCAN+rVV10": 130.7, "optB88-vdW": 104.2, "RPBE": 71.9}, "PBE0-D3(BJ)_entropy_at_298_K_and_1_bar_J_per_mol_K": 164}, "saddle": {"notes": "It's the lowest of 24 tries with the learned potential, refined in PBE0-D3(BJ). Only the potential's own saddle, which lies close by, was followed downhill to both sides. In ωB97M-V's enthalpy it lies below the separate products.", "over_the_molecule": {"enthalpy_at_298_K_kJ_per_mol": {"ωB97M-V": 70.2, "PBE0-D3(BJ)": 56.9, "r²SCAN-D4": 26.1, "ωB97M(2)": 55.1, "CCSD(T)": 54.0}, "agreement": "They agree on its sign, and span 44 kJ/mol, or 63% of ωB97M-V's.", "the_same_in_plane_waves": {"rev-vdW-DF2": 30.6, "r²SCAN+rVV10": 24.0, "optB88-vdW": 33.2, "RPBE": 42.5}, "PBE0-D3(BJ)_entropy_at_298_K_and_1_bar_J_per_mol_K": -11}, "in_PBE0-D3(BJ)": {"imaginary_wavenumber_cm⁻¹": 750, "breaking": [{"bond": "C–H", "length_Å": 1.65, "PBE0_order": 0.4}, {"bond": "Cu–N", "length_Å": 2.603, "PBE0_order": 0.08}], "forming": [{"bond": "Cu–H", "length_Å": 1.514, "PBE0_order": 0.33}], "atoms_Å": "Cu 0.000 0.000 0.000; C -3.303 -1.186 1.995; H -3.299 -2.204 2.374; H -3.386 -0.490 2.832; H -4.184 -1.047 1.365; C -2.051 -0.957 1.201; N -1.740 0.232 0.706; C -2.550 1.408 0.947; H -3.591 1.113 1.123; C -2.053 2.167 2.170; H -2.076 1.538 3.061; H -2.660 3.055 2.357; H -1.018 2.484 2.013; C -2.518 2.288 -0.289; H -2.905 1.754 -1.158; H -3.112 3.193 -0.144; H -1.490 2.591 -0.507; N -1.254 -2.009 1.080; C -0.284 -2.161 0.133; H 0.998 -1.137 -0.044; C 0.707 -3.238 0.516; H 1.508 -3.332 -0.218; H 0.162 -4.185 0.572; H 1.134 -3.035 1.496; C -0.775 -2.294 -1.304; H 0.049 -2.265 -2.015; H -1.274 -3.265 -1.386; H -1.501 -1.522 -1.561"}}, "forward_rate_at_300_°C": {"log10_per_s_in_100_Pa_of_N2": {"ωB97M-V": 6.0, "PBE0-D3(BJ)": 5.9, "r²SCAN-D4": 6.1, "ωB97M(2)": 5.3, "CCSD(T)": 4.8}, "in_ωB97M-V": {"at_high_pressure": {"log10_per_s": 6.3, "Arrhenius_energy_kJ_per_mol": 79, "log10_of_the_prefactor_per_s": 13.5}, "log10_of_the_share_of_10_Pa_of_this_reactant_that_this_step_alone_would_split_at_equilibrium": 0.0}}}, {"reaction": "Cu(iPr-amd) → Cu(CH3) + CH3CH(CH3)NC(CH3)NCHCH3", "how": "C moves from C to Cu through a ring of 4 atoms, and the bond between that Cu and N breaks", "products_less_the_molecule": {"enthalpy_at_298_K_kJ_per_mol": {"ωB97M-V": 135.1, "PBE0-D3(BJ)": 139.0, "r²SCAN-D4": 126.6, "ωB97M(2)": 143.2, "CCSD(T)": 150.0}, "agreement": "They agree on its sign, and span 23 kJ/mol, or 17% of ωB97M-V's.", "the_same_in_plane_waves": {"rev-vdW-DF2": 106.2, "r²SCAN+rVV10": 129.0, "optB88-vdW": 103.2, "RPBE": 55.6}, "PBE0-D3(BJ)_entropy_at_298_K_and_1_bar_J_per_mol_K": 184}, "saddle": {"notes": "It's the lowest of 24 tries with the learned potential, refined in PBE0-D3(BJ). Only the potential's own saddle, which lies close by, was followed downhill to both sides. In ωB97M-V's enthalpy it lies below the separate products.", "over_the_molecule": {"enthalpy_at_298_K_kJ_per_mol": {"ωB97M-V": 102.5, "PBE0-D3(BJ)": 90.2, "r²SCAN-D4": 56.4, "ωB97M(2)": 84.5, "CCSD(T)": 82.2}, "agreement": "They agree on its sign, and span 46 kJ/mol, or 45% of ωB97M-V's.", "the_same_in_plane_waves": {"rev-vdW-DF2": 65.5, "r²SCAN+rVV10": 54.2, "optB88-vdW": 68.3, "RPBE": 73.3}, "PBE0-D3(BJ)_entropy_at_298_K_and_1_bar_J_per_mol_K": -14}, "in_PBE0-D3(BJ)": {"imaginary_wavenumber_cm⁻¹": 411, "breaking": [{"bond": "C–C", "length_Å": 2.068, "PBE0_order": 0.58}, {"bond": "Cu–N", "length_Å": 2.649, "PBE0_order": 0.05}], "forming": [{"bond": "Cu–C", "length_Å": 1.94, "PBE0_order": 0.26}], "atoms_Å": "Cu 0.000 0.000 0.000; C -4.004 -0.277 0.232; H -4.228 0.235 1.170; H -4.481 0.287 -0.572; H -4.428 -1.277 0.258; C -2.526 -0.390 -0.007; N -1.735 0.679 0.021; C -2.233 2.005 0.327; H -3.292 2.072 0.055; C -2.098 2.306 1.814; H -2.645 1.577 2.415; H -2.476 3.303 2.051; H -1.046 2.258 2.107; C -1.475 3.025 -0.503; H -1.592 2.823 -1.569; H -1.826 4.038 -0.298; H -0.407 2.981 -0.265; N -2.085 -1.619 -0.221; C -0.845 -1.874 -0.758; H -0.609 -1.293 -1.667; C 0.898 -1.685 0.338; H 0.616 -2.279 1.203; H 1.527 -0.833 0.728; H 1.539 -2.238 -0.339; C -0.626 -3.347 -0.996; H 0.312 -3.554 -1.509; H -0.656 -3.903 -0.059; H -1.451 -3.703 -1.617"}}, "forward_rate_at_300_°C": {"log10_per_s_in_100_Pa_of_N2": {"ωB97M-V": 3.2, "PBE0-D3(BJ)": 4.3, "r²SCAN-D4": 6.2, "ωB97M(2)": 4.8, "CCSD(T)": 5.0}, "in_ωB97M-V": {"at_high_pressure": {"log10_per_s": 3.2, "Arrhenius_energy_kJ_per_mol": 110, "log10_of_the_prefactor_per_s": 13.2}, "log10_of_the_share_of_10_Pa_of_this_reactant_that_this_step_alone_would_split_at_equilibrium": 0.0}}}, {"reaction": "Cu(iPr-amd) → Cu + iPr-amd", "how": "a ligand leaves the metal", "products_less_the_molecule": {"enthalpy_at_298_K_kJ_per_mol": {"ωB97M-V": 268.5, "PBE0-D3(BJ)": 247.6, "r²SCAN-D4": 259.9, "ωB97M(2)": 283.5, "CCSD(T)": 293.4}, "agreement": "They agree on its sign, and span 46 kJ/mol, or 17% of ωB97M-V's.", "the_same_in_plane_waves": {"rev-vdW-DF2": 253.6, "r²SCAN+rVV10": 262.7, "optB88-vdW": 248.7, "RPBE": 210.4}, "PBE0-D3(BJ)_entropy_at_298_K_and_1_bar_J_per_mol_K": 139}, "ceiling_on_the_forward_rate_at_300_°C": {"log10_per_s_in_100_Pa_of_N2": {"ωB97M-V": -7.3, "PBE0-D3(BJ)": -5.4, "r²SCAN-D4": -6.6, "ωB97M(2)": -8.7, "CCSD(T)": -9.6}, "in_ωB97M-V": {"at_high_pressure": {"log10_per_s": -7.3, "Arrhenius_energy_kJ_per_mol": 269, "log10_of_the_prefactor_per_s": 17.2}, "log10_of_the_share_of_10_Pa_of_this_reactant_that_this_step_alone_would_split_at_equilibrium": -6.5}}}], "oligomers": {"Cu2(iPr-amd)2 → 2 Cu(iPr-amd)": {"enthalpy_at_298_K_kJ_per_mol": {"ωB97M-V": 393.5, "PBE0-D3(BJ)": 409.5, "r²SCAN-D4": 457.9, "ωB97M(2)": 442.3}, "agreement": "They agree on its sign, and span 64 kJ/mol, or 16% of ωB97M-V's.", "the_same_in_plane_waves": {"rev-vdW-DF2": 412.2, "r²SCAN+rVV10": 463.7, "optB88-vdW": 419.3, "RPBE": 326.9}, "PBE0-D3(BJ)_entropy_at_298_K_and_1_bar_J_per_mol_K": 233}, "log10_of_the_share_of_formula_units_that_are_single_in_10_Pa": {"100 °C": {"ωB97M-V": -19.8, "PBE0-D3(BJ)": -20.9, "r²SCAN-D4": -24.3, "ωB97M(2)": -23.2}, "200 °C": {"ωB97M-V": -13.9, "PBE0-D3(BJ)": -14.8, "r²SCAN-D4": -17.5, "ωB97M(2)": -16.6}, "300 °C": {"ωB97M-V": -10.1, "PBE0-D3(BJ)": -10.9, "r²SCAN-D4": -13.1, "ωB97M(2)": -12.4}, "400 °C": {"ωB97M-V": -7.5, "PBE0-D3(BJ)": -8.1, "r²SCAN-D4": -10.0, "ωB97M(2)": -9.4}}}, "these_channels_together": {"conditions": "10 Pa of the vapour in 100 Pa of N2. The vapour is then mostly oligomers, whose own channels weren't calculated, so this is only the route through the few single molecules, and not the vapour's rate.", "fastest_of_them_at_300_°C": {"ωB97M-V": "Cu(iPr-amd) → CuH + CH3CH(CH3)NC(CH3)NC(CH3)CH3", "PBE0-D3(BJ)": "Cu(iPr-amd) → CuH + CH3CH(CH3)NC(CH3)NC(CH3)CH3", "r²SCAN-D4": "Cu(iPr-amd) → Cu(CH3) + CH3CH(CH3)NC(CH3)NCHCH3", "ωB97M(2)": "Cu(iPr-amd) → CuH + CH3CH(CH3)NC(CH3)NC(CH3)CH3"}, "log10_of_the_forward_rate_by_way_of_single_molecules_per_s": {"100 °C": {"ωB97M-V": -19.2, "PBE0-D3(BJ)": -20.9, "r²SCAN-D4": -22.5, "ωB97M(2)": -23.7}, "200 °C": {"ωB97M-V": -9.6, "PBE0-D3(BJ)": -11.1, "r²SCAN-D4": -12.3, "ωB97M(2)": -13.4}, "300 °C": {"ωB97M-V": -4.2, "PBE0-D3(BJ)": -5.0, "r²SCAN-D4": -6.6, "ωB97M(2)": -6.9}, "400 °C": {"ωB97M-V": -0.9, "PBE0-D3(BJ)": -1.5, "r²SCAN-D4": -3.1, "ωB97M(2)": -2.8}}, "spread_across_methods_in_powers_of_ten": {"100 °C": 4.4, "200 °C": 3.8, "300 °C": 2.8, "400 °C": 2.1}, "°C_at_which_the_forward_rate_by_way_of_single_molecules_reaches_0.01_per_s": {"ωB97M-V": 360, "PBE0-D3(BJ)": 380, "r²SCAN-D4": 440, "ωB97M(2)": 430}, "°C_at_which_Cu(iPr-amd) → CuH + CH3CH(CH3)NC(CH3)NC(CH3)CH3_alone_would_split_1%_of_10_Pa_of_its_reactant_at_equilibrium": {"ωB97M-V": 130, "PBE0-D3(BJ)": 145, "r²SCAN-D4": 130, "ωB97M(2)": 175}}, "species": [{"species": "Cu(iPr-amd)", "spin_in_ωB97M-V": "singlet", "spins_relaxed_in_DFT": ["singlet"], "in_PBE0-D3(BJ)": {"ligands": [{"ligand": "iPr-amd", "count": 1, "distances_Å": {"Cu–N": [1.995, 2.003]}, "summed_bond_order": 0.69, "intrinsic_charge_e": -0.6}], "centre's_charge_e": {"intrinsic": 0.6, "Bader": 0.56}, "dipole_moment_D": 0.06, "highest_filled_level_eV": -5.2, "orbital_gap_eV": 3.66, "zero_point_energy_kJ_per_mol": 638.2, "entropy_at_298_K_J_per_mol_K": 495, "atoms_Å": "Cu 0.000 0.000 0.000; C -3.594 -1.260 -0.728; H -4.237 -1.088 0.136; H -4.014 -0.697 -1.564; H -3.625 -2.317 -0.978; C -2.196 -0.789 -0.445; N -1.945 0.441 -0.022; C -2.961 1.392 0.343; H -3.883 1.197 -0.223; C -3.291 1.306 1.830; H -3.648 0.309 2.095; H -4.057 2.032 2.113; H -2.392 1.505 2.418; C -2.489 2.790 -0.022; H -2.286 2.861 -1.091; H -3.233 3.543 0.245; H -1.563 3.018 0.513; N -1.121 -1.548 -0.598; C -1.114 -2.861 -1.187; H -1.994 -3.432 -0.858; C -1.134 -2.794 -2.710; H -1.106 -3.793 -3.154; H -0.266 -2.233 -3.066; H -2.030 -2.285 -3.069; C 0.113 -3.609 -0.696; H 0.152 -4.619 -1.109; H 1.018 -3.077 -1.001; H 0.111 -3.676 0.393"}}, {"species": "Cu2(iPr-amd)2", "spin_in_ωB97M-V": "singlet", "spins_relaxed_in_DFT": ["singlet"], "in_PBE0-D3(BJ)": {"ligands": [{"ligand": "iPr-amd, bridging", "count": 2, "distances_Å": {"Cu–N": [1.878, 1.879]}, "summed_bond_order": 0.78, "intrinsic_charge_e": -0.53}], "distances_from_the_first_centre_to_the_others_Å": [2.411], "first_centre's_charge_e": {"intrinsic": 0.53, "Bader": 0.53}, "atoms_Å": "Cu 0.000 0.000 0.000; C 3.965 -0.987 -1.010; H 4.416 -1.968 -1.113; H 4.023 -0.497 -1.981; H 4.570 -0.403 -0.313; C 2.531 -1.060 -0.545; N 1.781 0.034 -0.597; C 2.279 1.250 -1.224; H 3.369 1.302 -1.143; C 1.731 2.468 -0.500; H 0.640 2.505 -0.585; H 1.986 2.438 0.561; H 2.133 3.387 -0.931; C 1.900 1.290 -2.699; H 2.261 2.203 -3.179; H 0.812 1.254 -2.799; H 2.308 0.432 -3.237; N 2.027 -2.199 -0.089; C 2.866 -3.365 0.148; H 3.893 -3.056 0.367; C 2.370 -4.103 1.382; H 3.006 -4.963 1.601; H 1.349 -4.468 1.228; H 2.360 -3.442 2.250; C 2.879 -4.290 -1.062; H 3.269 -3.782 -1.945; H 1.859 -4.611 -1.290; H 3.486 -5.179 -0.877; Cu 0.171 -2.403 0.114; C -3.840 -1.433 0.950; H -4.419 -0.728 0.354; H -3.979 -1.166 2.000; H -4.262 -2.422 0.809; C -2.376 -1.367 0.593; N -1.700 -2.467 0.283; C -2.344 -3.770 0.199; H -3.363 -3.668 -0.190; C -2.406 -4.446 1.563; H -1.395 -4.560 1.962; H -2.865 -5.435 1.495; H -2.978 -3.849 2.275; C -1.598 -4.644 -0.796; H -1.539 -4.159 -1.771; H -2.100 -5.607 -0.913; H -0.577 -4.836 -0.452; N -1.768 -0.188 0.605; C -2.472 1.024 0.995; H -3.397 0.780 1.524; C -1.614 1.831 1.957; H -0.673 2.121 1.481; H -1.371 1.243 2.844; H -2.130 2.741 2.270; C -2.837 1.849 -0.232; H -3.356 2.769 0.048; H -3.477 1.281 -0.910; H -1.931 2.118 -0.783"}}, {"species": "Cu", "spin_in_ωB97M-V": "doublet", "spins_relaxed_in_DFT": ["doublet"]}, {"species": "iPr-amd", "spin_in_ωB97M-V": "doublet", "in_PBE0-D3(BJ)": {"bond_lengths_Å": {"C–H": [1.09, 1.1], "C–C": [1.51, 1.52, 1.53], "C–N": [1.32, 1.33, 1.44]}, "atoms_Å": "C 0.000 0.000 0.000; H 1.055 0.086 0.268; H -0.540 -0.434 0.837; H -0.375 1.010 -0.178; C -0.184 -0.879 -1.209; N 0.316 -0.614 -2.399; C 1.020 0.620 -2.627; H 1.411 1.052 -1.697; C 0.039 1.618 -3.239; H 0.549 2.557 -3.464; H -0.374 1.214 -4.165; H -0.789 1.828 -2.560; C 2.184 0.353 -3.568; H 2.729 1.276 -3.774; H 1.819 -0.057 -4.511; H 2.878 -0.367 -3.132; N -0.921 -1.972 -1.010; C -1.148 -2.871 -2.114; H -0.371 -2.765 -2.876; C -1.168 -4.294 -1.579; H -1.952 -4.409 -0.828; H -1.352 -5.001 -2.390; H -0.214 -4.548 -1.114; C -2.487 -2.502 -2.749; H -3.285 -2.529 -2.004; H -2.443 -1.500 -3.177; H -2.729 -3.211 -3.543"}}, {"species": "CuH", "spin_in_ωB97M-V": "singlet", "spins_relaxed_in_DFT": ["singlet", "triplet"], "in_PBE0-D3(BJ)": {"ligands": [{"ligand": "H", "count": 1, "distances_Å": {"Cu–H": [1.462]}, "summed_bond_order": 0.94, "intrinsic_charge_e": -0.25}], "centre's_charge_e": {"intrinsic": 0.25, "Bader": 0.21}, "atoms_Å": "Cu 0.000 0.000 0.000; H -0.629 0.053 -1.319"}}, {"species": "CH3CH(CH3)NC(CH3)NC(CH3)CH3", "spin_in_ωB97M-V": "singlet", "in_PBE0-D3(BJ)": {"bond_lengths_Å": {"C–H": [1.09, 1.1], "C–C": [1.5, 1.52], "C–N": [1.27, 1.4, 1.45]}, "atoms_Å": "C 0.000 0.000 0.000; H -0.462 -0.066 0.983; H -0.672 0.521 -0.686; H 0.125 -1.014 -0.391; C 1.332 0.688 0.047; C 1.997 0.927 -1.270; H 2.965 1.402 -1.125; H 1.371 1.562 -1.902; H 2.130 -0.016 -1.807; N 1.916 1.063 1.107; C 1.371 0.880 2.382; C 0.721 2.107 2.937; H 0.397 1.919 3.958; H 1.419 2.946 2.915; H -0.139 2.391 2.324; N 1.479 -0.162 3.097; C 2.135 -1.350 2.590; H 2.365 -1.271 1.519; C 3.445 -1.533 3.341; H 3.255 -1.600 4.414; H 4.113 -0.688 3.166; H 3.951 -2.445 3.018; C 1.211 -2.539 2.799; H 0.273 -2.408 2.255; H 0.971 -2.644 3.859; H 1.683 -3.461 2.454"}}, {"species": "Cu(CH3)", "spin_in_ωB97M-V": "singlet", "spins_relaxed_in_DFT": ["singlet", "triplet"], "in_PBE0-D3(BJ)": {"ligands": [{"ligand": "CH3", "count": 1, "distances_Å": {"Cu–C": [1.876]}, "summed_bond_order": 0.94, "intrinsic_charge_e": -0.33}], "centre's_charge_e": {"intrinsic": 0.33, "Bader": 0.24}, "atoms_Å": "Cu 0.000 0.000 0.000; C 0.550 1.512 0.965; H 1.329 2.026 0.401; H 0.938 1.190 1.933; H -0.308 2.171 1.106"}}, {"species": "CH3CH(CH3)NC(CH3)NCHCH3", "spin_in_ωB97M-V": "singlet", "in_PBE0-D3(BJ)": {"bond_lengths_Å": {"C–H": [1.09, 1.1], "C–C": [1.49, 1.5, 1.52], "C–N": [1.26, 1.27, 1.41, 1.45]}, "atoms_Å": "C 0.000 0.000 0.000; H -0.895 0.012 0.628; H 0.660 0.785 0.380; H -0.274 0.222 -1.030; C 0.673 -1.321 0.089; H 0.992 -1.641 1.091; N 0.880 -2.044 -0.923; C 1.519 -3.289 -0.803; C 0.591 -4.431 -0.542; H -0.204 -4.449 -1.290; H 0.112 -4.317 0.434; H 1.147 -5.365 -0.570; N 2.756 -3.485 -0.983; C 3.634 -2.363 -1.262; H 3.065 -1.500 -1.633; C 4.347 -1.955 0.019; H 5.073 -1.163 -0.178; H 3.638 -1.593 0.767; H 4.874 -2.812 0.443; C 4.628 -2.785 -2.330; H 4.110 -3.079 -3.244; H 5.311 -1.968 -2.568; H 5.211 -3.641 -1.983"}}], "relaxed_again_in_plane_waves": {"method": "From the same search, relaxed in rev-vdW-DF2 with the spin held, and with vibrations by finite differences. Its entropy is harmonic, at 1 bar, with softer modes raised to 50 cm⁻¹.", "species": [{"species": "Cu(iPr-amd)", "in_rev-vdW-DF2": {"spin": "singlet", "entropy_at_298_K_J_per_mol_K": 512, "wavenumbers_cm⁻¹_(imaginary_as_negative)": "38 41 65 88 93 108 119 135 222 224 243 252 271 278 321 358 388 433 443 450 541 549 608 788 806 862 896 898 912 920 923 1000 1006 1044 1103 1106 1115 1148 1157 1193 1289 1292 1297 1303 1340 1341 1346 1360 1361 1412 1425 1428 1429 1433 1436 1439 1442 1446 1454 1456 1481 2857 2873 2930 2931 2937 2938 2955 2998 2998 3006 3006 3006 3007 3009 3019 3021 3051"}}, {"species": "Cu2(iPr-amd)2", "in_rev-vdW-DF2": {"spin": "singlet", "entropy_at_298_K_J_per_mol_K": 795, "wavenumbers_cm⁻¹_(imaginary_as_negative)": "17 34 40 42 47 56 63 78 95 103 112 128 139 153 157 169 179 190 194 203 220 220 222 225 229 232 248 251 256 265 270 271 325 332 338 388 402 410 419 428 441 448 452 457 480 482 541 548 560 572 646 656 826 830 831 835 866 868 896 898 899 899 916 917 922 922 930 931 1002 1002 1007 1008 1038 1044 1105 1107 1110 1112 1117 1118 1147 1148 1162 1163 1167 1172 1292 1296 1297 1298 1313 1317 1325 1328 1340 1341 1341 1342 1352 1355 1358 1359 1360 1362 1394 1396 1420 1424 1424 1425 1427 1429 1430 1431 1432 1432 1438 1440 1440 1442 1446 1449 1452 1453 1454 1457 1486 1518 2907 2917 2925 2925 2926 2928 2930 2932 2933 2934 2938 2945 2957 2960 2990 2991 2992 2994 3001 3001 3002 3003 3004 3006 3008 3009 3010 3013 3014 3014 3016 3017 3077 3080"}}]}, "notes_on_the_results": {"doubts": ["The splitting of Cu2(iPr-amd)2 isn't counted as decomposition. In ωB97M-V, under 0.1% of the formula units in 10 Pa are single Cu(iPr-amd) at 100 °C, and under 0.1% at 400 °C. The total lacks their reactions with each other, and the oligomers' own channels.", "The DFT code warned of Cu in CCSD(T) (reference not lowest), so that method's value is less sure."]}, "run_times": ["search over shapes, conformers and spins, with the learned potential OrbMol-v2, 4 runs (26 to 56 atoms): 94 to 1,399 s each on 16 vCPUs (AMD EPYC).", "rev-vdW-DF2 relaxations and vibrations in plane waves, in the DFT code (28 atoms): 2,060 s on 16 vCPUs (AMD EPYC).", "single points in four functionals in plane waves, in the DFT code, 6 runs (23 to 28 atoms): 62 to 244 s each on 16 vCPUs (AMD EPYC).", "rev-vdW-DF2 relaxations and vibrations in plane waves, in the DFT code (56 atoms): 379 s on one H200.", "single points in four functionals in plane waves, in the DFT code, 2 runs (56 atoms): 129 to 142 s each on 32 vCPUs (AMD EPYC).", "PBE0-D3(BJ) relaxations and vibrations, in the DFT code (28 atoms): 206 s on 16 vCPUs (AMD EPYC).", "single points in four functionals, with PBE0's charges and bond orders, in the DFT code, 3 runs (28 atoms): 127 to 534 s each on 16 vCPUs (AMD EPYC).", "survey of the ways to fall apart, with the learned potential OrbMol-v2 (28 atoms): 38 s on 16 vCPUs (Intel Xeon).", "CCSD(T) in a triple-zeta basis, and MP2 in a quadruple-zeta one, in the DFT code, 4 runs (27 to 28 atoms): 45 to 71 s each on one H200.", "PBE0-D3(BJ) relaxations and vibrations, in the DFT code (56 atoms): 115 s on one H200.", "single points in four functionals, with PBE0's charges and bond orders, in the DFT code (56 atoms): 40 s on one H200.", "PBE0-D3(BJ) relaxations and vibrations, in the DFT code, 3 runs (1 to 5 atoms): 13 to 169 s each on 4 vCPUs (AMD EPYC).", "single points in four functionals, with PBE0's charges and bond orders, in the DFT code, 3 runs (1 to 5 atoms): 22 to 65 s each on 4 vCPUs (AMD EPYC).", "CCSD(T) in a triple-zeta basis, and MP2 in a quadruple-zeta one, in the DFT code, 4 runs (1 to 5 atoms): 6 to 20 s each on 4 vCPUs (AMD EPYC, Intel Xeon).", "single points in four functionals in plane waves, in the DFT code, 4 runs (1 to 27 atoms): 49 to 232 s each on 8 vCPUs (AMD EPYC).", "PBE0-D3(BJ) relaxations and vibrations, in the DFT code, 3 runs (23 to 27 atoms): 132 to 187 s each on 8 vCPUs (AMD EPYC).", "single points in four functionals, with PBE0's charges and bond orders, in the DFT code, 3 runs (23 to 27 atoms): 96 to 127 s each on 8 vCPUs (AMD EPYC).", "search for a saddle point, with the learned potential OrbMol-v2, 4 runs (28 atoms): 149 to 583 s each on 16 vCPUs (AMD EPYC, Intel Xeon).", "search over shapes, conformers and spins, with the learned potential OrbMol-v2, 3 runs (2 to 23 atoms): 10 to 74 s each on 4 vCPUs (AMD EPYC).", "CCSD(T) in a triple-zeta basis, and MP2 in a quadruple-zeta one, in the DFT code, 2 runs (23 to 26 atoms): 214 to 443 s each on 32 vCPUs (AMD EPYC).", "single points in four functionals in plane waves, in the DFT code, in which at least one calculation stopped for want of memory, 2 runs (23 to 26 atoms): 66 to 80 s each on 8 vCPUs (AMD EPYC).", "PBE0-D3(BJ) saddle search and vibrations, in the DFT code, 2 runs (28 atoms): 127 to 151 s each on 16 vCPUs (AMD EPYC)."]}